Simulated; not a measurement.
{"material": "amorphous Si₄O₅N₂", "defect": "interstitial C", "method": "These results are calculated by density functional theory, in the hybrid HSE06 unless a key names another functional. The film is modelled by 6 periodic cells, with no surface, which were chosen from 32 for a low energy, a wide gap and few dangling bonds. First learned NEP potentials quenched them from the melt at about 4 K/ps and a chosen density, with springs against gas molecules, and the learned PET-MAD-S 1.6 annealed those. r²SCAN then aged each by keeping whichever of over 100 local disturbances lowered it, and r²SCAN+rVV10 relaxed it to zero stress. Plain r²SCAN then relaxed its atoms once more. Each site is a random hollow of a cell. The film only relaxes about the defect, and isn't melted or annealed with it, so an impurity that was there during growth may be bonded otherwise. The search can move the defect by a bond or more, and to another place at each charge. Our plane-wave PAW DFT code relaxed each charge at fixed volume and spin, first in r²SCAN (500 eV) from distorted starts and from the neighbouring charges' structures, and then in HSE06 (450 eV) from the best of those, at the k-point (¼, ¼, ¼), with Γ too for the band edges. Spin–orbit coupling and zero-point motion are left out. Charged cells have Kumagai and Oba's correction, and vertical levels that of Gake et al., both in our own code, with the film's dielectric constants from perturbation theory in r²SCAN, at Γ in one to three of its cells.", "known_error": "In our tests, mostly on vacancies, H and main-group guests in oxides and nitrides, a site's thermodynamic level in HSE06 moved by 0.05 eV in VASP at the same structures (root mean square), by 0.2 in a cell four times as large, and by 0.2 with 60% more starts, which moved a mean of six sites by 0.1. Most hardly moved, and a few by 1 eV or more. Those starts moved HSE06's vertical levels by 0.4 eV, and formation energies in both HSE06 and r²SCAN by 0.2, apart from two sites in Si₃N₄. Where we compared them, HSE06's gaps of such cells lay from about 1.5 eV under measured ones (SiO₂ and AlN) to about 1 over (Nb₂O₅), so whether a level near an edge is in a real film's gap isn't settled.", "check_against_measurements": "We found no measured level of an identified defect in an amorphous nitride. In HSE06, eleven vertical levels in amorphous oxides were 0.9 eV from measured absorption, photoemission and detrapping energies (root mean square), which misses our bar of 0.6, though an absorption also has the attraction that these leave out. The error in a change was 1.2 eV, against 2.1 for predicting none. HSE06's thermodynamic levels in two silicate glasses failed against redox potentials in melts: under 80% of pairs were in order, and changes were worse than predicting none. A melt compensates each charge and these cells don't, and the errors follow the defect's charge, by about 1 eV for each unit.", "warnings": ["Some of these results are doubtful; see the notes after them."], "definitions": "A level is the Fermi level at which two relaxed charges are equal in energy, whatever barrier lies between them. A vertical level keeps the atoms of its first charge, and has no attraction between electron and hole. Each method's edges are its own highest filled and lowest empty levels of the same cell with nothing added. They can be tail states, and they and the film's own traps can lie on the miscoordinated atoms that a fast quench leaves. U is the level at which a charge gains an electron less that at which it loses one. It is given only at sites where every carrier is on or beside the defect, and the spin on the C changes in both steps with no bond between anions made or broken, so its mean needn't be the difference of the mean levels. A carrier counts as spread if under about half of it lies in a sphere of 15 atoms' volume. So small a cell can't hold a shallow, hydrogen-like state. A state with no unpaired electron is spin-restricted. Each method has its own state of each charge, which is the lowest that it found, except that one with a spread carrier has to be 0.7 eV lower to count, and one with a carrier trapped elsewhere 0.5 eV. Charges that weren't tried can be lower, as the film itself can trap further carriers. A bond is any contact within 0.45 Å of the covalent radii's sum that no third atom bridges at over 80°. Formation energies have the Fermi level at the method's own valence edge, and exchange atoms with graphite. They leave out what the glass itself gained, where undoing the defect shows a gain. If the C held all the change, its formal valence would be the charge. An atom's spin or share is that in its Voronoi cell.", "charges_tried": ["+2", "+1", "0", "−1", "−2"], "charges_left_out_as_too_large_for_the_cell": ["+4", "+3", "−3", "−4"], "site": "3 of 6", "place_angstrom": [7.21, 10.37, 0.1], "the_host_cells_atoms_by_number_of_bonds_in_r2scan": {"N": {"2": 1, "3": 19}, "O": {"2": 49, "3": 1}, "Si": {"4": 40}}, "structure_before_relaxing_made_from_the_r2scan_host": {"lattice_angstrom": [[11.6, 0.267, -0.137], [0.267, 11.379, 0.111], [-0.137, 0.111, 11.269]], "positions_angstrom": {"N1": [10.66, 8.31, 9.76], "N2": [6.32, 10.65, 8.86], "N3": [9.03, 11.58, 1.66], "N4": [0.38, 2.73, 5.43], "N5": [5.75, 4.04, 0.46], "N6": [9.39, 2.13, 3.01], "N7": [0.46, 5.58, 5.05], "N8": [8.71, 9.1, 3.46], "N9": [8.63, 5.84, 7.69], "N10": [0.14, 0.65, 1.58], "N11": [6.67, 2.21, 2.33], "N12": [10.75, 4.31, 6.97], "N13": [6.75, 9.85, 6.01], "N14": [4.08, 11.04, 10.7], "N15": [3.14, 1.03, 8.37], "N16": [11.04, 7.17, 7.24], "N17": [11.23, 8.55, 4.75], "N18": [7.51, 11.49, 4.0], "N19": [1.23, 5.93, 2.29], "N20": [3.11, 2.29, 5.88], "O21": [8.53, 3.52, 9.01], "O22": [10.58, 6.41, 0.52], "O23": [11.06, 1.41, 7.45], "O24": [10.73, 4.4, 2.2], "O25": [3.9, 9.74, 8.29], "O26": [10.17, 6.84, 2.97], "O27": [8.75, 8.47, 7.62], "O28": [2.94, 11.08, 1.73], "O29": [3.9, 3.63, 8.17], "O30": [2.16, 3.85, 3.79], "O31": [10.66, 10.77, 3.22], "O32": [3.96, 5.94, 7.03], "O33": [4.07, 2.56, 1.99], "O34": [8.33, 3.08, 0.31], "O35": [1.47, 10.13, 3.6], "O36": [3.3, 7.2, 0.8], "O37": [1.34, 1.04, 10.48], "O38": [1.55, 10.59, 7.69], "O39": [4.62, 1.1, 4.02], "O40": [4.81, 9.13, 1.45], "O41": [5.85, 6.69, 0.59], "O42": [3.05, 4.59, 0.67], "O43": [1.83, 1.27, 3.64], "O44": [1.87, 7.54, 6.35], "O45": [5.56, 0.97, 6.52], "O46": [10.76, 10.06, 7.71], "O47": [6.25, 8.66, 4.02], "O48": [3.63, 11.07, 6.06], "O49": [3.56, 2.44, 10.71], "O50": [9.65, 4.41, 4.5], "O51": [1.16, 6.38, 10.83], "O52": [8.02, 4.45, 2.36], "O53": [11.61, 11.2, 5.51], "O54": [8.81, 10.16, 10.03], "O55": [7.75, 1.23, 9.98], "O56": [11.31, 10.87, 10.62], "O57": [6.25, 4.62, 7.84], "O58": [5.22, 0.18, 1.65], "O59": [1.4, 2.96, 7.97], "O60": [4.95, 8.57, 10.26], "O61": [7.26, 5.57, 10.06], "O62": [10.77, 5.58, 9.39], "O63": [6.6, 7.23, 6.44], "O64": [3.04, 6.22, 4.48], "O65": [4.67, 5.67, 9.63], "O66": [4.3, 8.2, 5.75], "O67": [10.1, 9.19, 1.02], "O68": [8.22, 11.56, 7.68], "O69": [10.29, 2.01, 10.48], "O70": [8.93, 7.15, 5.3], "Si71": [2.94, 1.07, 10.08], "Si72": [4.12, 3.39, 0.61], "Si73": [5.16, 1.51, 2.57], "Si74": [10.22, 0.91, 2.2], "Si75": [3.32, 6.95, 5.93], "Si76": [3.11, 10.95, 7.59], "Si77": [11.1, 5.98, 1.97], "Si78": [7.33, 9.91, 4.32], "Si79": [1.48, 0.11, 2.59], "Si80": [4.7, 5.01, 8.13], "Si81": [7.89, 1.13, 2.8], "Si82": [7.65, 4.85, 8.64], "Si83": [8.73, 2.47, 10.25], "Si84": [4.25, 1.02, 5.56], "Si85": [11.66, 11.25, 7.12], "Si86": [5.82, 5.58, 10.8], "Si87": [10.34, 5.67, 7.84], "Si88": [4.74, 7.85, 0.46], "Si89": [5.88, 8.44, 5.6], "Si90": [10.32, 8.54, 8.07], "Si91": [9.41, 10.02, 2.23], "Si92": [8.19, 7.19, 6.76], "Si93": [10.2, 9.68, 10.7], "Si94": [9.71, 7.88, 4.1], "Si95": [9.41, 3.85, 3.0], "Si96": [1.88, 2.52, 4.67], "Si97": [2.24, 5.98, 0.85], "Si98": [0.07, 2.6, 7.14], "Si99": [2.92, 2.53, 7.57], "Si100": [11.06, 4.46, 5.28], "Si101": [11.49, 0.99, 10.96], "Si102": [11.18, 6.78, 10.39], "Si103": [7.14, 3.5, 1.34], "Si104": [1.76, 5.41, 3.88], "Si105": [6.72, 11.09, 7.17], "Si106": [0.36, 7.08, 5.94], "Si107": [4.88, 10.02, 9.55], "Si108": [7.88, 11.23, 9.26], "Si109": [11.73, 10.12, 4.33], "Si110": [4.36, 10.63, 1.11], "C111": [7.21, 10.37, 0.1]}}, "gap_in_hse06_ev": 5.06, "gap_in_r2scan_ev": 4.09, "levels": [{"charges": "+2/+1", "above_valence_edge_in_hse06_ev": 1.26, "below_conduction_edge_in_hse06_ev": 3.8, "above_valence_edge_in_r2scan_ev": 0.62}, {"charges": "+1/0", "above_valence_edge_in_hse06_ev": 0.22, "below_conduction_edge_in_hse06_ev": 4.84, "above_valence_edge_in_r2scan_ev": -0.64}, {"charges": "0/−1", "above_valence_edge_in_hse06_ev": 3.41, "below_conduction_edge_in_hse06_ev": 1.66, "above_valence_edge_in_r2scan_ev": 2.65, "notes_on_hse06": ["Here a carrier lies mainly on the film's atoms beyond the defect's first neighbours at charge −1, in a trap that the film has anyway or that the defect made."]}, {"charges": "−1/−2", "above_valence_edge_in_hse06_ev": 4.32, "below_conduction_edge_in_hse06_ev": 0.74, "above_valence_edge_in_r2scan_ev": 3.65, "notes_on_hse06": ["Here a carrier lies mainly on the film's atoms beyond the defect's first neighbours at charge −1, in a trap that the film has anyway or that the defect made."]}, {"charges": "+2/0", "above_valence_edge_in_hse06_ev": 0.74, "below_conduction_edge_in_hse06_ev": 4.32, "above_valence_edge_in_r2scan_ev": -0.01}], "vertical_levels": [{"from_charge": "+1", "to_charge": "+2", "above_valence_edge_in_hse06_ev": -0.83, "below_conduction_edge_in_hse06_ev": 5.89, "notes_on_hse06": ["Here it lies within the valence band."]}, {"from_charge": "+1", "to_charge": "0", "above_valence_edge_in_hse06_ev": 3.66, "below_conduction_edge_in_hse06_ev": 1.4}, {"from_charge": "−2", "to_charge": "−1", "above_valence_edge_in_hse06_ev": 1.48, "below_conduction_edge_in_hse06_ev": 3.58}], "u_by_charge_in_hse06_ev": {"+1": -1.03}, "states_in_hse06": [{"charge": "+2", "unpaired_electrons": 0, "carriers": "on or beside the defect", "lowest_of_the_charges_tried_at_fermi_levels": "below 0.74 eV", "formation_energy_in_r2scan_ev": 2.58, "correction_included_in_hse06_ev": 1.33, "bonds_of_the_added_C": "N at 1.16, Si at 2.25 Å", "unpaired_electrons_tried_in_either_method": [0, 2], "starts": {"HSE06": 1, "r²SCAN": 36}, "largest_force_ev_per_angstrom": 0.013, "relaxed_positions_of_atoms_that_moved_over_0.15_angstrom": {"N1": [10.83, 8.32, 9.71], "N2": [6.49, 10.54, 8.73], "N6": [9.46, 2.23, 2.76], "N8": [8.77, 9.19, 3.33], "N13": [6.73, 9.8, 5.76], "N16": [10.91, 7.14, 7.14], "N18": [7.52, 9.49, 0.83], "O21": [8.53, 3.64, 9.24], "O25": [4.16, 9.83, 8.28], "O27": [8.77, 8.52, 7.78], "O28": [3.01, 11.22, 1.72], "O31": [10.71, 11.12, 3.79], "O34": [8.12, 2.64, 0.46], "O37": [1.39, 1.15, 10.58], "O38": [1.68, 10.54, 8.14], "O39": [4.73, 0.99, 4.06], "O44": [1.82, 7.45, 6.47], "O47": [6.3, 8.0, 4.2], "O53": [12.3, 11.03, 5.72], "O54": [9.09, 10.25, 9.84], "O55": [7.85, 1.2, 9.75], "O56": [11.49, 10.9, 10.61], "O60": [4.71, 8.52, 10.23], "O63": [6.53, 7.36, 6.77], "O68": [8.28, 11.48, 7.43], "O70": [8.68, 7.76, 5.28], "Si74": [10.31, 0.78, 2.45], "Si76": [3.18, 10.95, 7.73], "Si78": [7.57, 8.96, 4.5], "Si81": [8.15, 1.59, 1.89], "Si85": [11.91, 11.17, 7.27], "Si88": [4.59, 7.88, 0.46], "Si89": [5.74, 8.35, 5.72], "Si91": [8.93, 9.84, 1.75], "Si92": [8.14, 7.31, 6.94], "Si93": [10.4, 9.71, 10.61], "Si94": [9.88, 8.06, 4.04], "Si103": [6.96, 3.62, 1.43], "Si105": [6.76, 11.0, 7.04], "Si107": [5.08, 10.02, 9.64], "Si108": [8.05, 11.18, 9.04], "Si109": [11.9, 10.21, 4.43], "C111": [6.76, 9.74, 0.0]}}, {"charge": "+1", "unpaired_electrons": 1, "carriers": "on or beside the defect", "formation_energy_in_r2scan_ev": 3.2, "correction_included_in_hse06_ev": 0.41, "bonds_of_the_added_C": "N at 1.42, N at 1.46, Si at 1.76 Å", "atoms_with_most_spin": [{"atom": "C111", "spin": 0.65}], "other_minima": [{"uncorrected_energy_over_this_in_hse06_ev": -0.15, "unpaired_electrons": 1, "carriers": "some trapped elsewhere in the film"}], "unpaired_electrons_tried_in_either_method": [1], "starts": {"HSE06": 2, "r²SCAN": 36}, "largest_force_ev_per_angstrom": 0.02, "relaxed_positions_of_atoms_that_moved_over_0.15_angstrom": {"N3": [8.84, 11.89, 1.47], "N8": [8.73, 8.8, 3.61], "N9": [8.68, 5.89, 7.84], "N11": [6.55, 2.37, 2.46], "N13": [6.75, 9.96, 5.8], "N18": [7.5, 11.09, 3.15], "O25": [3.7, 9.76, 8.33], "O27": [8.85, 8.52, 7.49], "O28": [2.83, 10.98, 1.77], "O31": [10.44, 10.63, 3.06], "O33": [3.95, 2.72, 2.02], "O35": [1.27, 10.23, 3.7], "O38": [1.54, 10.75, 7.17], "O45": [5.7, 1.07, 6.45], "O46": [10.91, 10.05, 7.79], "O47": [6.2, 8.49, 3.99], "O48": [3.86, 11.07, 6.09], "O51": [1.17, 6.56, 10.87], "O53": [11.11, 11.19, 5.45], "O58": [5.03, 0.39, 1.56], "O67": [10.14, 9.01, 0.95], "O70": [9.03, 6.88, 5.4], "Si73": [5.02, 1.65, 2.55], "Si78": [7.31, 9.7, 4.15], "Si81": [7.82, 1.33, 2.71], "Si85": [11.57, 11.29, 7.01], "Si91": [9.33, 9.51, 2.22], "Si94": [9.78, 7.65, 4.23], "Si109": [11.5, 10.11, 4.32], "C111": [8.12, 10.74, 1.88]}}, {"charge": "0", "unpaired_electrons": 0, "carriers": "on or beside the defect", "lowest_of_the_charges_tried_at_fermi_levels": "above 0.74 eV and below 3.41 eV", "formation_energy_in_r2scan_ev": 2.56, "bonds_of_the_added_C": "N at 1.16, Si at 2.30 Å", "shortest_new_or_shortened_unbridged_contacts_between_the_films_cations": ["Si78–Si81 at 2.63 Å"], "unpaired_electrons_tried_in_either_method": [0, 2], "starts": {"HSE06": 1, "r²SCAN": 39}, "largest_force_ev_per_angstrom": 0.031, "relaxed_positions_of_atoms_that_moved_over_0.15_angstrom": {"N2": [6.48, 10.65, 8.83], "N3": [9.1, 11.5, 1.8], "N8": [8.83, 9.27, 3.43], "N11": [6.63, 2.04, 2.37], "N13": [6.82, 10.1, 5.84], "N18": [7.58, 9.47, 0.89], "O24": [10.58, 4.42, 2.22], "O25": [4.19, 9.84, 8.3], "O31": [10.77, 11.2, 3.8], "O32": [4.06, 6.08, 7.02], "O35": [1.46, 10.04, 3.46], "O36": [3.17, 7.12, 0.79], "O37": [1.38, 1.17, 10.57], "O38": [1.71, 10.56, 8.16], "O39": [4.74, 1.02, 4.11], "O40": [4.57, 9.06, 1.44], "O47": [6.31, 8.91, 3.88], "O51": [1.11, 6.19, 10.82], "O52": [7.89, 4.37, 2.48], "O53": [12.33, 10.97, 5.73], "O54": [9.07, 10.27, 9.86], "O56": [11.48, 10.92, 10.62], "O58": [5.14, 0.03, 1.8], "O60": [4.73, 8.49, 10.23], "O63": [6.67, 7.47, 6.35], "O66": [4.38, 8.24, 5.56], "O67": [10.21, 9.22, 0.91], "O68": [8.26, 11.7, 7.61], "Si74": [10.24, 0.82, 2.44], "Si76": [3.22, 10.96, 7.75], "Si78": [7.43, 10.14, 4.17], "Si85": [11.94, 11.17, 7.27], "Si88": [4.57, 7.8, 0.43], "Si89": [5.94, 8.63, 5.46], "Si91": [9.02, 9.82, 1.82], "Si93": [10.39, 9.72, 10.62], "Si94": [9.78, 8.01, 4.09], "Si107": [5.08, 10.02, 9.68], "Si108": [8.03, 11.3, 9.19], "Si109": [11.87, 10.19, 4.42], "C111": [6.77, 9.71, 0.1]}}, {"charge": "−1", "unpaired_electrons": 1, "carriers": "some trapped elsewhere in the film", "lowest_of_the_charges_tried_at_fermi_levels": "above 3.41 eV and below 4.32 eV", "formation_energy_in_r2scan_ev": 5.21, "correction_included_in_hse06_ev": 0.2, "bonds_of_the_added_C": "N at 1.15, Si at 1.86 Å", "atoms_with_most_spin": [{"atom": "Si81", "spin": 0.33, "from_the_added_atom_angstrom": 3.7, "bonds": "N at 1.74, N at 1.81, N at 1.87 Å"}, {"atom": "Si78", "spin": 0.3, "from_the_added_atom_angstrom": 3.3, "bonds": "O at 1.73, N at 1.83, N at 1.83 Å"}], "other_minima": [{"uncorrected_energy_over_this_in_hse06_ev": 0.07, "unpaired_electrons": 1}, {"uncorrected_energy_over_this_in_hse06_ev": 0.99, "unpaired_electrons": 1, "carriers": "on or beside the defect"}], "unpaired_electrons_tried_in_either_method": [1, 3], "starts": {"HSE06": 3, "r²SCAN": 38}, "largest_force_ev_per_angstrom": 0.036, "relaxed_positions_of_atoms_that_moved_over_0.15_angstrom": {"N2": [6.43, 10.6, 8.75], "N3": [9.06, 11.56, 1.86], "N8": [8.8, 9.24, 3.41], "N11": [6.65, 2.08, 2.45], "N13": [6.71, 10.03, 5.76], "N18": [6.67, 9.77, -0.06], "O25": [4.13, 9.8, 8.28], "O31": [10.78, 11.22, 3.78], "O35": [1.45, 10.04, 3.45], "O38": [1.68, 10.56, 8.15], "O39": [4.66, 0.95, 4.05], "O40": [4.56, 9.08, 1.44], "O47": [6.33, 8.57, 3.92], "O53": [12.32, 10.98, 5.72], "O54": [9.05, 10.27, 9.8], "O60": [4.7, 8.47, 10.21], "O63": [6.65, 7.4, 6.46], "O68": [8.22, 11.63, 7.53], "Si74": [10.22, 0.87, 2.42], "Si76": [3.19, 10.94, 7.73], "Si78": [7.26, 10.02, 4.01], "Si81": [7.89, 1.02, 3.07], "Si85": [11.92, 11.18, 7.25], "Si91": [8.95, 9.89, 1.85], "Si93": [10.34, 9.73, 10.61], "Si103": [7.11, 3.38, 1.43], "Si107": [5.05, 9.99, 9.63], "Si108": [7.98, 11.26, 9.12], "Si109": [11.85, 10.2, 4.4], "C111": [7.45, 9.65, 0.77]}}, {"charge": "−2", "unpaired_electrons": 0, "carriers": "on or beside the defect", "lowest_of_the_charges_tried_at_fermi_levels": "above 4.32 eV", "formation_energy_in_r2scan_ev": 8.87, "correction_included_in_hse06_ev": 1.14, "bonds_of_the_added_C": "N at 1.52, Si at 1.78, Si at 1.82, Si at 1.91 Å", "other_minima": [{"uncorrected_energy_over_this_in_hse06_ev": 0.21, "unpaired_electrons": 2}, {"uncorrected_energy_over_this_in_hse06_ev": 0.45, "unpaired_electrons": 2}], "unpaired_electrons_tried_in_either_method": [0, 2], "starts": {"HSE06": 3, "r²SCAN": 34}, "largest_force_ev_per_angstrom": 0.023, "relaxed_positions_of_atoms_that_moved_over_0.15_angstrom": {"N3": [9.7, 12.28, 0.5], "N11": [6.63, 2.32, 2.45], "O55": [7.63, 1.32, 9.81], "O56": [11.43, 10.84, 10.51], "O69": [10.53, 2.22, 10.16], "Si74": [10.16, 1.06, 1.93], "Si83": [8.83, 2.3, 10.44], "C111": [8.81, 11.57, 1.52]}}], "notes_on_the_results": {"warnings": ["HSE06 often shares a hole between two O in silica, as at five of our six sites of Al there, where spin resonance finds it on one."]}}